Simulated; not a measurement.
{"formula": "RbSi", "space_group": "I4_1/acd", "property": "elastic stiffness", "method": {"name": "r²SCAN, from the stresses under strains of about 1% with the atoms relaxed, at 0 K", "program": "dft", "known_error": "In our tests of r²SCAN on semiconductors and insulators without moments, the bulk modulus was typically 6% from the measured one (167 crystals), and the shear modulus 4%, mostly too high (57)."}, "notes": ["The constants are the independent ones, in Voigt's notation, with x along a and y in the plane of a and b.", "The first three moduli are a polycrystal's, as Hill's means of Reuss's and Voigt's bounds, and they give the sound speeds and the Debye temperature. The hydrostatic bulk modulus is a single crystal's, in the limit of zero pressure. The minimum conductivity is Cahill's estimate of what vibrations alone would carry in the same solid fully disordered, at high temperature, and isn't the crystal's.", "An elastically stable crystal can still have unstable vibrations.", "The remaining notes are on the crystal's structure and ground state.", "A real form can lie above another if it is made at high pressure or temperature. DFT can also misrank two forms, as r²SCAN puts rutile above anatase, and hcp Co above bcc.", "The gap in r²SCAN is typically 20 to 30% too narrow, by our tests."], "caution": "The crystal's structure or ground state is in some doubt; see the notes after the results.", "structure": {"origin_choice": 2, "cell": {"a": 10.97, "c": 17.865}, "sites": [["Rb", "16e", 0.1436, 0, 0.25], ["Rb", "16f", 0.1208, 0.3708, 0.125], ["Si", "32g", 0.0592, 0.1566, 0.4225]], "relaxed_in": "r²SCAN", "starting_structure": "a calculated one from the Materials Project"}, "values": {"bulk_modulus_GPa": 17.1, "shear_modulus_GPa": 10.0, "young_modulus_GPa": 25.1, "poisson_ratio": 0.26, "elastically_stable": true, "elastic_constants_GPa": {"C11": 28.0, "C12": 11.2, "C13": 11.1, "C33": 31.1, "C44": 10.5, "C66": 11.4}, "density_g_per_cm3": 2.81, "hydrostatic_bulk_modulus_GPa": 17.1, "bulk_modulus_bounds_GPa": [17.1, 17.1], "shear_modulus_bounds_GPa": [9.9, 10.1], "universal_anisotropy_index": 0.07, "bulk_over_shear_modulus": 1.71, "young_moduli_along_x_y_z_GPa": [21.9, 21.9, 24.8], "linear_compressibilities_along_x_y_z_per_TPa": [20.6, 20.6, 17.5], "longitudinal_sound_speed_km_per_s": 3.29, "transverse_sound_speed_km_per_s": 1.89, "mean_sound_speed_km_per_s": 2.1, "debye_temperature_K": 193, "minimum_lattice_thermal_conductivity_W_per_m_K": 0.38}, "ground_state": {"method": "r²SCAN", "program": "dft", "energy_above_hull_meV_per_atom": 13, "magnetic_order": "none"}, "notes_on_the_results": {"notes": ["The remaining notes are on the crystal's structure and ground state.", "The crystal lies 13 meV per atom above another structure of this formula, a measured one (COD 8102922) in space group P-43n."]}, "run_times": {"this_property": ["r²SCAN relaxation in a fixed cell for the elastic constants, 5 runs (32 atoms, 16 k-points): from 8 s (1 step) to 24 s (4 steps) on 16 vCPUs (AMD EPYC), summing to 93 s."]}}